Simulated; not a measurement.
{"formula": "K3Sr2SbO6", "space_group": "C2/m", "property": "electric field gradients and quadrupole couplings", "method": {"name": "r²SCAN", "program": "dft", "known_error": "In our tests on 74 crystals, 83 quadrupole couplings of various elements lay typically 10% from the measured ones, and within 25% four times in five, though small ones can be far off."}, "notes": ["The gradients are for atoms at rest. Vzz is the tensor's principal value of largest size. A coupling is the size of eQVzz/h, for the isotope's tabulated quadrupole moment Q (Stone, IAEA, INDC(NDS)-0833, 2021). A site's number counts its element's sites in the structure's order.", "Spin–orbit coupling is left out, which can move the gradients at and beside Sb. In our tests it moved some heavy elements' by next to nothing, and Bi's in Bi₂Se₃ by over half.", "The remaining notes are on the crystal's structure and ground state.", "The gap in r²SCAN is typically 20 to 30% too narrow, by our tests."], "structure": {"cell": {"a": 6.126, "b": 10.603, "c": 6.474, "beta": 108.59}, "sites": [["K", "2a", 0, 0, 0], ["K", "4g", 0, 0.3359, 0], ["Sr", "4h", 0, 0.1669, 0.5], ["Sb", "2d", 0, 0.5, 0.5], ["O", "4i", 0.287, 0, 0.6869], ["O", "8j", 0.2011, 0.362, 0.6889]], "relaxed_in": "r²SCAN", "starting_structure": "a calculated one from the Alexandria database"}, "values": {"sites": {"K1": {"Vzz_1e21_V_per_m2": -6.81, "asymmetry": 0.37, "isotope": "39K", "quadrupole_coupling_size_MHz": 9.92, "highest_NQR_line_MHz": 5.08}, "K2": {"Vzz_1e21_V_per_m2": -4.83, "asymmetry": 0.18, "isotope": "39K", "quadrupole_coupling_size_MHz": 7.04, "highest_NQR_line_MHz": 3.54}, "Sr": {"Vzz_1e21_V_per_m2": 10.8, "asymmetry": 0.04, "isotope": "87Sr", "quadrupole_coupling_size_MHz": 79.5, "highest_NQR_line_MHz": 13.3}, "Sb": {"Vzz_1e21_V_per_m2": 1.1, "asymmetry": 0.53, "Vzz_axis": "at 65° to its shortest bond (to O)", "isotope": "121Sb", "quadrupole_coupling_size_MHz": 14.4, "highest_NQR_line_MHz": 4.12}, "O1": {"Vzz_1e21_V_per_m2": 9.19, "asymmetry": 0.07, "isotope": "17O", "quadrupole_coupling_size_MHz": 5.69, "highest_NQR_line_MHz": 1.7}, "O2": {"Vzz_1e21_V_per_m2": 9.17, "asymmetry": 0.05, "isotope": "17O", "quadrupole_coupling_size_MHz": 5.68, "highest_NQR_line_MHz": 1.7}}}, "ground_state": {"method": "r²SCAN", "program": "dft", "energy_above_hull_meV_per_atom": 0, "magnetic_order": "none"}, "notes_on_the_results": {"notes": ["By Löwdin's projections, Sb's p orbital along the axis of Vzz holds 0.62 electrons, and the two across it 0.60 each on average. These counts move charge from anions to cations, so they compare only between sites with like neighbours, and to about 0.03 electron. In our tests an imbalance of under 0.2 electron followed the gradient poorly."]}, "run_times": {"this_property": ["r²SCAN single point with electric field gradients (12 atoms, 192 k-points): 30 s on 4 vCPUs (Intel Xeon).", "r²SCAN single point (12 atoms, 192 k-points): 25 s on 4 vCPUs (AMD EPYC).", "Together these used 3.7 vCPU-minutes."]}}